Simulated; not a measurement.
{"formula": "Zr4CuAs", "space_group": "P4/mcc", "property": "electric field gradients and quadrupole couplings", "method": {"name": "r²SCAN", "program": "dft", "known_error": "In our tests on 74 crystals, 83 quadrupole couplings of various elements lay typically 10% from the measured ones, and within 25% four times in five, though small ones can be far off."}, "notes": ["The gradients are for atoms at rest. Vzz is the tensor's principal value of largest size. A coupling is the size of eQVzz/h, for the isotope's tabulated quadrupole moment Q (Stone, IAEA, INDC(NDS)-0833, 2021)."], "caution": "Some of these results are doubtful; see the notes after them.", "values": {"sites": {"Zr": {"Vzz_1e21_V_per_m2": 4.97, "asymmetry": 0.27, "isotope": "91Zr", "quadrupole_coupling_size_MHz": 21.1, "highest_NQR_line_MHz": 6.26}, "Cu": {"Vzz_1e21_V_per_m2": 3.36, "asymmetry": 0.0, "Vzz_axis": "along c (towards a neighbouring Cu)", "isotope": "63Cu", "quadrupole_coupling_size_MHz": 17.9, "highest_NQR_line_MHz": 8.93}, "As": {"Vzz_1e21_V_per_m2": 18.3, "asymmetry": 0.0, "isotope": "75As", "quadrupole_coupling_size_MHz": 138, "highest_NQR_line_MHz": 68.8}}}, "structure": {"cell": {"a": 6.556, "c": 5.452}, "sites": [["Zr", "8m", 0.153, 0.342, 0], ["Cu", "2a", 0, 0, 0.25], ["As", "2c", 0.5, 0.5, 0.25]], "relaxed_in": "r²SCAN", "starting_structure": "a calculated one from the Alexandria database"}, "ground_state": {"method": "r²SCAN", "program": "dft", "energy_above_hull_meV_per_atom": 65, "magnetic_order": "none"}, "notes_on_the_results": {"notes": ["By Löwdin's projections, Cu's d orbitals hold 9.62 electrons, and dxy + dx²−y² − (dxz + dyz)/2 − dz² is 0.00, with z along the axis of Vzz. These counts move charge from anions to cations, so they compare only between sites with like neighbours, and to about 0.03 electron. A positive imbalance makes Vzz more positive, but uneven p orbitals, which aren't counted, often outweigh it.", "At Zr and As, a coarser mesh of k-points may change the gradient by up to a quarter, or by 0.04 × 10²¹ V/m² where it is small."]}, "run_times": {"this_property": ["r²SCAN single point with electric field gradients (12 atoms, 784 k-points): 17 s on 16 vCPUs (Intel Xeon).", "r²SCAN single point with electric field gradients (12 atoms, 384 k-points): 38 s on 4 vCPUs (Intel Xeon).", "r²SCAN single point (12 atoms, 384 k-points): 51 s on 4 vCPUs (Intel Xeon).", "Together these used 10 vCPU-minutes."]}}